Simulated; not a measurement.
{"film": "amorphous In–Ga oxide (In:Ga = 1:1)", "defect": "one added H", "method": "Plane-wave PAW DFT in VASP 6.6.1, with the potentials In_d, Ga_d_GW, Zn, O and H, at 450 eV, in a periodic amorphous cell of about 72 metal atoms, made self-consistent at the one k-point (¼, ¼, ¼). Each run begins with a rough one in PBEsol, which in a charged cell gives a BRMIX warning, as it starts from neutral atoms. Every run is a single point at a structure that r²SCAN relaxed in our DFT code, in a cell that a learned potential had quenched. A defect's structure is a minimum from a search about one site. It needn't be the lowest there, nor its charge the stable one. The cell has one defect for about 100 O, and a uniform background cancels any charge. Its O are matched to the perfect film's by the least movement, which also names any vacant site, and a distance from the defect is from the nearest of that site and its H. The O K edge is the absorption of X-rays by one O's 1s electron, in the dipole approximation, as the mean of three polarisations. The cell is made self-consistent, without spin, with a whole 1s electron or half of one taken from that O and from the cell, in the meta-GGA r²SCAN or LAK. With that density held, the empty levels are found at four special k-points. A line's energy is its level, plus the cost in total energy of the whole hole in the same functional, plus one constant for each method, which puts crystalline ZnO's highest peak at 537.6 eV, the median of seven published spectra, which span 1.1 eV. Lines are Gaussians, 1 eV wide at half height, and there are no vibrations or excitations of a second electron. Everything is for 528 to 548 eV. The edge is where the cross-section first reaches 0.25 Mb, the mean energy is weighted by it, and a peak is a maximum that stands out by 3% of the highest. An initial-state shift is the depth of r²SCAN's 1s level with no hole, less the mean in the perfect cell. For that, the levels of the half of the atoms that lie furthest from the defect are aligned with the perfect cell's. The O is the hydroxyl's, or at a vacancy the one within 4 Å whose level the vacancy changes most, up or down. It's compared with the O at the same site of the perfect film. A film's spectrum would be the mean over all its O. The initial-state shifts aren't corrected for the charged defect's periodic images or background. In, Ga and Zn count as bonded to O within 2.65, 2.35 and 2.5 Å, and to H within 2.45, 2.2 and 2.25, and H to O within 1.3.", "film's_making": "The film is modelled by 8 cubic, periodic and stoichiometric cells of 180 atoms, with no surface and no hydrogen of their own. A learned potential cooled each from a melt, at 10 K/ps from 1,900 to 700 K, at no pressure. r²SCAN relaxed the cells to zero pressure, though a cube keeps a shear stress of about 1 GPa, and aged them: it put a vacancy (neutral, and +2) or a proton at each O, or a hydride beside each metal atom, relaxed, undid that and relaxed again, and kept any form that was over 0.04 eV lower with no O–O or metal–metal bond. A wider search can still find lower ones. A sputtered or ALD film isn't made so, and its structure may differ.", "known_errors": "At three sites in r²SCAN with a whole hole, a 3×3×3 mesh in place of the four k-points changed the cross-section by 1% on average, and moved the edge and peaks by at most 0.1 eV, though a faint peak can come or go. No larger cell was tried, and no second code has repeated a spectrum.", "lab_check": "Six measured peaks of crystalline β-Ga₂O₃, In₂O₃ and Mg(OH)₂ were compared with our nearest ones. On the scale that we had fixed beforehand, from the highest peaks of ZnO and MgO, r²SCAN's with a whole hole were 1.0 eV off on average, or 30% of the peaks' spacing, which misses our bar of 15%. That matched different peaks of MgO, so after seeing the spectra we set the scale here on ZnO alone. On it the miss is 0.5 eV (15%) with a whole hole in either functional, which is no fresh test. Half a hole does as well on the oxides, but gives no separate first peak in the hydroxide. The heights weren't checked, and we found no measured spectrum of a film like these or of a defect.", "series": "O K edges: added H atoms in amorphous In–Ga oxide (In:Ga = 1:1)", "cell": {"name": "cell 3, site 133", "atoms_with_no_defect": "In36 Ga36 O108", "side_Å": 13.2, "film's_density_g/cm³": 6.02}, "charge": "+1", "hydrogen_is": "a hydroxyl", "atoms_within_4_Å_of_the_defect_or_described_below,_by_their_numbers_in_this_cell,_xyz_in_Å": "H 180: 0.00 0.00 0.00; O 155: 0.27 0.14 -0.93; O 175: 0.60 0.24 1.67; Ga 71: 2.07 0.89 0.78; In 17: 0.19 2.13 -1.69; In 22: 0.74 -1.50 -2.19; O 116: 1.74 2.48 -0.13; Ga 38: -0.10 1.61 2.66; O 89: 3.12 0.00 -0.42; O 133: -0.07 -2.77 1.67; O 144: -0.83 -2.84 -1.36; O 82: -1.91 2.27 -1.50; Ga 61: -2.45 -2.15 -0.75; O 151: -3.00 -0.52 -1.50; O 141: -2.55 -2.12 1.11; O 152: 2.10 -2.72 -0.88; O 157: -0.76 -0.65 -3.48; In 26: 1.13 -1.81 2.99; Ga 43: 3.32 -1.76 0.16; O 135: -0.24 3.31 1.82; O 92: 2.96 -1.63 1.97; O 154: -1.67 1.04 3.43", "O": "atom 155", "is": "a hydroxyl's O", "neighbours_(and_how_many_O_each_metal_has)": "In at 2.13 Å (6 O), In at 2.13 Å (5 O); H at 0.982 Å", "from_the_defect_Å": 0.98, "in_the_perfect_film": "Ga at 1.93 Å (5 O), In at 2.02 Å (5 O), In at 2.13 Å (6 O)", "moved_from_there_Å": 0.61, "initial-state_shift_in_r²SCAN_eV": 0.4, "of_which_the_change_from_the_perfect_film_eV": 0.86, "absorption_in_the_perfect_film": {"cross-section_in_Mb_at_every_0.5_eV_from_528_eV": {"r²SCAN, whole hole": "0.00 0.00 0.00 0.00 0.01 0.04 0.12 0.28 0.50 0.77 0.96 0.83 0.64 0.60 0.68 0.78 0.75 0.66 0.58 0.47 0.43 0.51 0.66 0.72 0.66 0.60 0.57 0.54 0.47 0.39 0.40 0.45 0.46 0.42 0.40 0.38 0.33 0.30 0.30 0.33 0.39", "r²SCAN, half a hole": "0.00 0.00 0.00 0.01 0.03 0.06 0.13 0.24 0.42 0.74 0.97 0.91 0.75 0.70 0.81 0.90 0.83 0.76 0.66 0.57 0.55 0.62 0.72 0.74 0.74 0.75 0.76 0.75 0.61 0.52 0.54 0.55 0.52 0.49 0.47 0.42 0.36 0.33 0.34 0.38 0.46", "LAK, whole hole": "0.00 0.00 0.00 0.00 0.01 0.05 0.14 0.30 0.50 0.76 0.94 0.83 0.67 0.65 0.69 0.73 0.69 0.63 0.55 0.43 0.40 0.46 0.59 0.68 0.65 0.58 0.54 0.52 0.47 0.40 0.40 0.46 0.46 0.42 0.40 0.38 0.33 0.29 0.29 0.33 0.40"}, "peaks_in_eV_(and_Mb)": {"r²SCAN, whole hole": "533.0 (0.96), 535.6 (0.79), 539.4 (0.72), 543.7 (0.46)", "r²SCAN, half a hole": "533.1 (0.98), 535.4 (0.90), 541.2 (0.77), 543.4 (0.55)", "LAK, whole hole": "533.0 (0.94), 535.5 (0.73), 539.6 (0.68), 543.7 (0.47)"}, "edge_eV": {"r²SCAN, whole hole": 531.41, "r²SCAN, half a hole": 531.55, "LAK, whole hole": 531.35}, "mean_energy_eV": {"r²SCAN, whole hole": 538.55, "r²SCAN, half a hole": 538.75, "LAK, whole hole": 538.52}}, "absorption_with_the_defect": {"cross-section_in_Mb_at_every_0.5_eV_from_528_eV": {"r²SCAN, whole hole": "0.00 0.00 0.00 0.00 0.00 0.00 0.00 0.00 0.02 0.07 0.18 0.34 0.55 0.74 0.78 0.80 0.83 0.84 0.93 0.99 0.93 0.85 1.04 1.18 1.01 0.87 0.78 0.65 0.53 0.44 0.39 0.37 0.37 0.36 0.36 0.35 0.32 0.28 0.26 0.27 0.28", "r²SCAN, half a hole": "0.00 0.00 0.00 0.00 0.00 0.00 0.00 0.01 0.04 0.10 0.18 0.30 0.49 0.62 0.65 0.62 0.58 0.64 0.76 0.86 0.82 0.75 0.87 1.03 1.21 1.37 1.34 1.11 0.87 0.71 0.59 0.54 0.51 0.49 0.49 0.46 0.40 0.34 0.32 0.32 0.32", "LAK, whole hole": "0.00 0.00 0.00 0.00 0.00 0.00 0.00 0.00 0.01 0.06 0.16 0.32 0.55 0.81 0.89 0.88 0.83 0.78 0.84 0.89 0.89 0.86 0.99 1.11 0.96 0.81 0.76 0.69 0.57 0.45 0.38 0.35 0.36 0.36 0.36 0.36 0.33 0.29 0.26 0.26 0.28"}, "peaks_in_eV_(and_Mb)": {"r²SCAN, whole hole": "537.5 (0.99), 539.4 (1.18)", "r²SCAN, half a hole": "534.9 (0.65), 537.6 (0.87), 540.7 (1.39)", "LAK, whole hole": "535.1 (0.89), 537.7 (0.90), 539.4 (1.11)"}, "edge_eV": {"r²SCAN, whole hole": 533.22, "r²SCAN, half a hole": 533.31, "LAK, whole hole": 533.29}, "mean_energy_eV": {"r²SCAN, whole hole": 539.31, "r²SCAN, half a hole": 540.04, "LAK, whole hole": 539.31}}, "change_from_the_perfect_film_eV": {"edge": {"r²SCAN, whole hole": 1.8, "r²SCAN, half a hole": 1.76, "LAK, whole hole": 1.94}, "mean energy": {"r²SCAN, whole hole": 0.76, "r²SCAN, half a hole": 1.28, "LAK, whole hole": 0.79}}, "run_times": ["r²SCAN ground state, with core levels and field gradients, in VASP, 2 runs (180 to 181 atoms): 465 to 501 s each on 16 vCPUs (AMD EPYC, Intel Xeon).", "r²SCAN single point with a core hole, and its absorption at that density, in VASP, 2 runs (180 to 181 atoms): 2,603 to 3,320 s each on 16 vCPUs (AMD EPYC).", "r²SCAN single point with half a core hole, and its absorption at that density, in VASP, 2 runs (180 to 181 atoms): 2,066 to 2,106 s each on 16 vCPUs (Intel Xeon).", "LAK single point with a core hole, and its absorption at that density, in VASP, 2 runs (180 to 181 atoms): 1,718 to 2,115 s each on 16 vCPUs (AMD EPYC).", "LAK ground state, with core levels and field gradients, in VASP, 2 runs (180 to 181 atoms): 693 to 761 s each on 16 vCPUs (Intel Xeon)."]}